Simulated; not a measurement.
{"formula": "Ti2CoIr2CuIn2", "space_group": "P-4m2", "property": "altermagnetism and spin splitting", "method": {"name": "r²SCAN", "program": "dft", "known_error": "Its classing of a given order agreed with a second analysis for all 137 antiferromagnets in our tests, so it is as sure as the calculated order and structure."}, "notes": ["In the calculated order, spins are opposed in all of the Co–Co pairs at 4.42 Å and in none at 6.25 Å. The real crystal's pattern can be another.", "The values leave out spin–orbit coupling.", "The remaining notes are on the crystal's structure and ground state.", "r²SCAN puts the magnetic metals Cr, Fe and Co too low in energy beside many of their compounds, so one that has been made can seem unstable, most of all where that element is among its competing phases.", "r²SCAN can give a metal moments that are too large, or that the real one lacks, and can choose the wrong order."], "values": {"is_altermagnet": false, "largest_spin_moment_within_a_sphere_μB": 1.66}, "structure": {"cell": {"a": 4.416, "c": 6.28}, "sites": [["Ti", "2g", 0, 0.5, 0.2432], ["Co", "1a", 0, 0, 0], ["Ir", "1b", 0.5, 0.5, 0], ["Ir", "1d", 0, 0, 0.5], ["Cu", "1c", 0.5, 0.5, 0.5], ["In", "2g", 0, 0.5, 0.7489]], "relaxed_in": "r²SCAN", "starting_structure": "a calculated one from the Open Quantum Materials Database"}, "ground_state": {"method": "r²SCAN", "program": "dft", "energy_above_hull_meV_per_atom": 54, "magnetic_order": "antiferromagnetic"}, "notes_on_the_results": {"notes": ["It isn't an altermagnet, since a translation takes one spin's atoms to the other's, which makes the two spins' bands the same at every k-point. None of the orders that were searched is one."]}}